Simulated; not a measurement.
{"formula": "CaMg(CO3)2", "space_group": "R-3", "property": "elastic stiffness", "method": {"name": "r²SCAN, from the stresses under strains of about 1% with the atoms relaxed, at 0 K", "program": "dft", "known_error": "In our tests of r²SCAN on semiconductors and insulators without moments, the bulk modulus was typically 6% from the measured one (167 crystals), and the shear modulus 4%, mostly too high (57)."}, "notes": ["The constants are the independent ones, in Voigt's notation, with x along a and y in the plane of a and b.", "The first three moduli are a polycrystal's, as Hill's means of Reuss's and Voigt's bounds, and they give the sound speeds and the Debye temperature. The hydrostatic bulk modulus is a single crystal's, in the limit of zero pressure. The minimum conductivity is Cahill's estimate of what vibrations alone would carry in the same solid fully disordered, at high temperature, and isn't the crystal's.", "An elastically stable crystal can still have unstable vibrations.", "The remaining notes are on the crystal's structure and ground state.", "The gap in r²SCAN is typically 20 to 30% too narrow, by our tests."], "structure": {"cell": {"a": 4.81, "c": 15.938}, "sites": [["Ca", "3a", 0, 0, 0], ["Mg", "3b", 0, 0, 0.5], ["C", "6c", 0, 0, 0.2427], ["O", "18f", 0.0344, 0.2827, 0.2437]], "relaxed_in": "r²SCAN", "starting_structure": "a measured one from the Crystallography Open Database"}, "values": {"bulk_modulus_GPa": 99.2, "shear_modulus_GPa": 47.7, "young_modulus_GPa": 123, "poisson_ratio": 0.29, "elastically_stable": true, "elastic_constants_GPa": {"C11": 212, "C12": 71.9, "C13": 62.3, "C33": 116, "C44": 42.3, "C14": 20.8, "C15": -13.9}, "density_g_per_cm3": 2.88, "hydrostatic_bulk_modulus_GPa": 94.6, "bulk_modulus_bounds_GPa": [94.6, 104], "shear_modulus_bounds_GPa": [41.4, 54.0], "universal_anisotropy_index": 1.6, "bulk_over_shear_modulus": 2.08, "young_moduli_along_x_y_z_GPa": [147, 147, 89.1], "linear_compressibilities_along_x_y_z_per_TPa": [2.13, 2.13, 6.31], "longitudinal_sound_speed_km_per_s": 7.52, "transverse_sound_speed_km_per_s": 4.07, "mean_sound_speed_km_per_s": 4.54, "debye_temperature_K": 615, "minimum_lattice_thermal_conductivity_W_per_m_K": 1.8}, "measured": ["The measured bulk modulus is 94 GPa, at room temperature, by x-ray diffraction under pressure, on a single crystal (Merlini et al., 2016).", "The measured isotropic shear modulus is 45.7 GPa (quoted by Schmitt, Treatise on Geophysics, 2015).", "The measured isotropic Poisson's ratio is 0.293 (assessed by Schmitt, Treatise on Geophysics, 2015).", "The measured longitudinal speed of sound is 7.34 km/s, the highest of three published values, the lowest 6.93 km/s, on a single crystal (quoted by Weger et al., Minerals, 2024).", "The measured elastic constants are C₁₃ = 59 GPa, C₃₃ = 115 GPa and C₄₄ = 40.5 GPa, by Brillouin spectroscopy, on a single crystal (quoted by Pennacchioni, thesis, 2022).", "The measured elastic constants are C₁₁ = 206 GPa and C₁₂ = 69 GPa, by Brillouin spectroscopy (quoted by Pennacchioni, thesis, 2022).", "Crystals usually soften as they warm, so a modulus that is measured at room temperature tends to lie below the true one at 0 K.", "Measured: C11 205 GPa (dolomite).", "Measured: C11 205 GPa (dolomite, 298 K).", "Measured: C11 205 GPa (ultrasonic).", "Measured: C12 71 GPa (ultrasonic).", "Measured: C12 71 GPa (dolomite).", "Measured: C12 71 GPa (dolomite, 298 K).", "Measured: C13 57.4 GPa (ultrasonic).", "Measured: C33 113 GPa (dolomite, 298 K).", "Measured: C44 39.8 GPa (dolomite).", "Measured: C44 39.8 GPa (dolomite, 298 K).", "Measured: C44 39.8 GPa (ultrasonic).", "Measured: Debye temperature 602.5 K (single crystal, 298 K, from elastic constants, Hill average from single-crystal elastic constants, ultrasonic pulse).", "Measured: Poisson's ratio 0.3 (dolomite, isotropic polycrystal average).", "Measured: Poisson's ratio 0.295 (dolomite).", "Measured: Young's modulus 116.6 GPa (dolomite).", "Measured: bulk modulus 94 GPa (dolomite).", "Measured: bulk modulus 94.9 GPa (dolomite).", "Measured: density 2.866 g/cm³ (trigonal, 298 K, X-ray density).", "Measured: density 2.87 g/cm³ (dolomite).", "Measured: density 2.87 g/cm³ (dolomite, specific gravity).", "Measured: longitudinal speed of sound 7.372 km/s (trigonal, 298 K, Hill average from measured single-crystal stiffnesses, ultrasonic pulse).", "Measured: longitudinal speed of sound 7.05 km/s (dolomite, isotropic polycrystalline average).", "Measured: longitudinal speed of sound 7.34 km/s (dolomite, isotropic polycrystal average).", "Measured: shear modulus 45 GPa (dolomite, isotropic polycrystal average).", "Measured: shear modulus 45.72 GPa (trigonal, 298 K, Hill average of single-crystal stiffnesses, ultrasonic pulse).", "Measured: transverse speed of sound 4.16 km/s (dolomite)."], "ground_state": {"method": "r²SCAN", "program": "dft", "energy_above_hull_meV_per_atom": 0, "magnetic_order": "none"}, "run_times": {"this_property": ["r²SCAN relaxation in a fixed cell for the elastic constants, 5 runs (10 atoms, 196 k-points): from 14 s (1 step) to 49 s (6 steps) on 16 vCPUs (Intel Xeon), summing to 2.3 min."]}}